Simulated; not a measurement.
{"material": "amorphous SrO on GaAs", "family": "amorphous insulators on silicon, germanium and other cubic channels", "design": {"channel": "GaAs", "host": "Sr", "guest": null, "share": 0.2, "nitrogen": 0}, "what": "one periodic stack of amorphous SrO and GaAs(001), with two interfaces", "formula": "Ga48Sr63As40O75", "method": "A stack is periodic, with two abrupt interfaces on GaAs(001), and has no native oxide, interlayer, hydrogen or fixed charge. Both of the channel's faces end in Ga. The insulator has just enough extra anions to take the electrons of the faces' cut bonds. The insulator was melted and quenched between the faces by the learned potential PET-MAD, with every mass set to 25 u, under restraints that keep the channel whole, its back bonds free of anions, the anions apart and the film unpolarised. Then r²SCAN relaxed it for up to about eight steps at one k-point, with the channel's inner planes held, and lined up the two sides by the potentials at their atoms. The insulator's edges are medians over 6 cells of the glass alone, which PET-MAD quenched and r²SCAN relaxed. They are from PBE0 with 1/ε∞ of exact exchange, in one snapshot of PET-MAD's zero-point and 300 K vibrations. The channel's edges are HSE06's at r²SCAN's lattice, with the valence edge raised as spin–orbit coupling raises r²SCAN's. The code is our DFT code, but for the channel's lattice and spin–orbit shift and the glass's ε∞, which are VASP's.", "check_against_measurements": {"summary": "This method failed its check, against internal photoemission from one group on 12 channels and photoemission from seven groups on silicon. Between channels, a change in the insulator's conduction edge over the channel's valence edge was 0.68 eV off (root mean square), where 0.5 was allowed and predicting no change gives 0.70. A change of insulator was 0.69 eV off for electrons, against 0.64, and 0.87 for holes, against 0.92. Without silica, both were about twice as far off as predicting no change. Against internal photoemission, the conduction edges of insulators other than silica lay 0.5 eV too low on silicon, on average, and 0.5 eV too high on germanium. Barriers for holes were 0.7 eV too high on average, and Al₂O₃'s and HfO₂'s on silicon 0.9 to 2.3 eV too high. Nine of the alloy channels weren't compared, SiGe among them. The channel's gap, which the barrier for electrons subtracts, is unchecked, as are the density, the permittivity and the bonds.", "properties": {}}, "caveats": ["The potential feels no long-range field, and it sets where the ions near the interface end up, and so the interface's dipole. Melting eight pairs again in r²SCAN moved their mean barriers by up to 0.7 eV, and the standard errors leave that out.", "A stack has a gap if r²SCAN gives it over 0.3 eV at its one k-point. The others are averaged in, and the mean is unsound if they are the majority.", "By our own rule, a cell is partly crystallised if its cations' strongest Bragg peak is over half a perfect crystal's. Glassy ones have 0.15 to 0.4 of it, and some lie between.", "The hybrid's gaps of these glasses can miss those of real films by about 2 eV either way. Silica's is 9.9 eV against a measured 8.9 (Afanas'ev and Stesmans, 2000)."], "this_stack": {"electron_barrier_ev": 1.237, "hole_barrier_ev": 1.656, "r2scan_gap_at_one_k_point_ev": 1.816}, "mean_of_all_stacks": {"electron_barrier_ev": 1.093, "hole_barrier_ev": 1.801, "percent_with_a_gap": 80.0}, "partly_crystallised": false, "strongest_bragg_peak_of_the_cations": 0.194, "mean_atom_of_the_channel_faces": {"bonds_to_insulator_anions": 2.0, "bonds_to_insulator_cations": 0.0, "bonds_along_the_face": 0.0, "share_with_under_four_bonds": 0.0}, "largest_force_left_ev_angstrom": 0.042, "quench_ps": 13.8, "structure_from_learned_potential": {"lattice_angstrom": [[11.336, 0.0, 0.0], [0.0, 11.336, 0.0], [0.0, 0.0, 38.75]], "sites_fractional": [["Ga", 0.9718, 0.9911, 0.3644], ["Ga", 0.2648, 0.2741, 0.3709], ["Ga", 0.03, 0.5116, 0.3684], ["Ga", 0.2293, 0.7332, 0.3683], ["Ga", 0.5206, 0.0286, 0.3769], ["Ga", 0.7297, 0.2414, 0.3689], ["Ga", 0.4779, 0.4821, 0.3673], ["Ga", 0.7617, 0.7735, 0.3599], ["As", 0.1309, 0.3751, 0.3299], ["As", 0.3747, 0.1244, 0.336], ["As", 0.1248, 0.8781, 0.3314], ["As", 0.3741, 0.6283, 0.3309], ["As", 0.6169, 0.3723, 0.3301], ["As", 0.8681, 0.1346, 0.3302], ["As", 0.615, 0.8889, 0.3303], ["As", 0.8758, 0.6159, 0.3315], ["Ga", 0.0011, 0.2528, 0.2932], ["Ga", 0.2522, 0.0001, 0.2947], ["Ga", 0.9994, 0.7488, 0.2942], ["Ga", 0.2506, 0.5008, 0.2925], ["Ga", 0.4961, 0.2461, 0.2938], ["Ga", 0.749, 0.0037, 0.2927], ["Ga", 0.5002, 0.753, 0.293], ["Ga", 0.7483, 0.4962, 0.2937], ["As", 0.125, 0.125, 0.256], ["As", 0.375, 0.375, 0.256], ["As", 0.125, 0.625, 0.256], ["As", 0.375, 0.875, 0.256], ["As", 0.625, 0.125, 0.256], ["As", 0.875, 0.375, 0.256], ["As", 0.625, 0.625, 0.256], ["As", 0.875, 0.875, 0.256], ["Ga", 0.0, 0.0, 0.2194], ["Ga", 0.25, 0.25, 0.2194], ["Ga", 0.0, 0.5, 0.2194], ["Ga", 0.25, 0.75, 0.2194], ["Ga", 0.5, 0.0, 0.2194], ["Ga", 0.75, 0.25, 0.2194], ["Ga", 0.5, 0.5, 0.2194], ["Ga", 0.75, 0.75, 0.2194], ["As", 0.125, 0.375, 0.1828], ["As", 0.375, 0.125, 0.1828], ["As", 0.125, 0.875, 0.1828], ["As", 0.375, 0.625, 0.1828], ["As", 0.625, 0.375, 0.1828], ["As", 0.875, 0.125, 0.1828], ["As", 0.625, 0.875, 0.1828], ["As", 0.875, 0.625, 0.1828], ["Ga", 0.0, 0.25, 0.1463], ["Ga", 0.25, 0.0, 0.1463], ["Ga", 0.0, 0.75, 0.1463], ["Ga", 0.25, 0.5, 0.1463], ["Ga", 0.5, 0.25, 0.1463], ["Ga", 0.75, 0.0, 0.1463], ["Ga", 0.5, 0.75, 0.1463], ["Ga", 0.75, 0.5, 0.1463], ["As", 0.125, 0.125, 0.1097], ["As", 0.375, 0.375, 0.1097], ["As", 0.125, 0.625, 0.1097], ["As", 0.375, 0.875, 0.1097], ["As", 0.625, 0.125, 0.1097], ["As", 0.875, 0.375, 0.1097], ["As", 0.625, 0.625, 0.1097], ["As", 0.875, 0.875, 0.1097], ["Ga", 0.9976, 0.0029, 0.0735], ["Ga", 0.2518, 0.2495, 0.0722], ["Ga", 0.0019, 0.5023, 0.072], ["Ga", 0.2523, 0.7471, 0.0729], ["Ga", 0.5009, 0.0011, 0.072], ["Ga", 0.7475, 0.2525, 0.0728], ["Ga", 0.5015, 0.5011, 0.0725], ["Ga", 0.7545, 0.7469, 0.0726], ["As", 0.1318, 0.3794, 0.035], ["As", 0.3811, 0.1316, 0.0338], ["As", 0.1254, 0.8777, 0.0381], ["As", 0.3816, 0.6276, 0.035], ["As", 0.6332, 0.3858, 0.0346], ["As", 0.8732, 0.1283, 0.0364], ["As", 0.6341, 0.8755, 0.0361], ["As", 0.8862, 0.6341, 0.0332], ["Ga", 0.9867, 0.2665, 0.0015], ["Ga", 0.2613, 0.9808, 0.0016], ["Ga", 0.9988, 0.7853, 0.9959], ["Ga", 0.2766, 0.4908, 0.9975], ["Ga", 0.4995, 0.2796, 0.9973], ["Ga", 0.7706, 0.9871, 0.9991], ["Ga", 0.4947, 0.7696, 0.9995], ["Ga", 0.7762, 0.4934, 0.9969], ["Sr", 0.2393, 0.2197, 0.9609], ["O", 0.5753, 0.0723, 0.7555], ["O", 0.2219, 0.5371, 0.9558], ["O", 0.189, 0.2355, 0.4114], ["Sr", 0.7346, 0.4393, 0.5846], ["Sr", 0.7939, 0.2488, 0.516], ["O", 0.5141, 0.0703, 0.6387], ["O", 0.7965, 0.5695, 0.8215], ["Sr", 0.0779, 0.365, 0.5286], ["O", 0.7582, 0.9974, 0.8257], ["Sr", 0.2261, 0.2063, 0.592], ["O", 0.2895, 0.6987, 0.755], ["Sr", 0.0811, 0.7379, 0.8787], ["O", 0.0393, 0.2953, 0.8336], ["O", 0.8388, 0.4017, 0.6374], ["O", 0.5098, 0.991, 0.8864], ["Sr", 0.6612, 0.0517, 0.5963], ["O", 0.7433, 0.7694, 0.889], ["O", 0.7024, 0.7468, 0.4034], ["O", 0.2902, 0.7844, 0.8862], ["Sr", 0.3529, 0.4947, 0.5923], ["Sr", 0.7396, 0.7581, 0.9497], ["Sr", 0.9157, 0.204, 0.6282], ["Sr", 0.3611, 0.0727, 0.7549], ["Sr", 0.0458, 0.0501, 0.7008], ["Sr", 0.0643, 0.3103, 0.8923], ["Sr", 0.0769, 0.6675, 0.7518], ["O", 0.0949, 0.4567, 0.7639], ["O", 0.6115, 0.257, 0.4814], ["O", 0.5402, 0.5282, 0.8876], ["O", 0.9971, 0.0346, 0.4093], ["O", 0.7082, 0.0191, 0.9563], ["O", 0.5474, 0.7889, 0.8202], ["O", 0.3062, 0.3435, 0.6334], ["O", 0.7724, 0.5534, 0.9532], ["Sr", 0.1925, 0.4449, 0.4337], ["O", 0.2652, 0.2401, 0.9029], ["O", 0.0423, 0.2938, 0.5883], ["Sr", 0.9946, 0.5045, 0.8225], ["O", 0.798, 0.9899, 0.4899], ["Sr", 0.2072, 0.0132, 0.413], ["O", 0.8857, 0.8615, 0.3738], ["O", 0.0618, 0.9621, 0.8682], ["O", 0.5602, 0.511, 0.6173], ["O", 0.8705, 0.0264, 0.5857], ["Sr", 0.9653, 0.2404, 0.4267], ["Sr", 0.9625, 0.4117, 0.713], ["O", 0.3784, 0.8782, 0.9908], ["O", 0.9922, 0.2211, 0.4897], ["Sr", 0.8661, 0.7888, 0.6912], ["Sr", 0.6225, 0.08, 0.6926], ["Sr", 0.7502, 0.5433, 0.8821], ["O", 0.3048, 0.976, 0.8115], ["O", 0.6253, 0.1401, 0.3931], ["O", 0.8598, 0.4413, 0.5334], ["O", 0.8699, 0.152, 0.8991], ["O", 0.9944, 0.4491, 0.4105], ["Sr", 0.7894, 0.8805, 0.5444], ["O", 0.0276, 0.601, 0.6903], ["Sr", 0.1046, 0.7225, 0.4453], ["Sr", 0.2689, 0.2794, 0.6914], ["O", 0.3701, 0.3835, 0.3905], ["Sr", 0.4177, 0.9101, 0.5612], ["O", 0.4654, 0.0302, 0.511], ["O", 0.2402, 0.9902, 0.5929], ["O", 0.2845, 0.7935, 0.4093], ["Sr", 0.9275, 0.1174, 0.8403], ["O", 0.1051, 0.7062, 0.8183], ["Sr", 0.0446, 0.9065, 0.5979], ["Sr", 0.3336, 0.7618, 0.8139], ["Sr", 0.4976, 0.7453, 0.3997], ["O", 0.8969, 0.6945, 0.4524], ["Sr", 0.1279, 0.2541, 0.7808], ["O", 0.0109, 0.0747, 0.7711], ["O", 0.0309, 0.2093, 0.9592], ["O", 0.0561, 0.2568, 0.6779], ["Sr", 0.3242, 0.4904, 0.7707], ["Sr", 0.1744, 0.684, 0.541], ["O", 0.1409, 0.6137, 0.3881], ["Sr", 0.7653, 0.2305, 0.9463], ["Sr", 0.275, 0.7488, 0.9467], ["O", 0.3346, 0.2834, 0.7568], ["O", 0.3472, 0.7678, 0.5245], ["O", 0.3891, 0.7698, 0.6638], ["O", 0.5147, 0.5271, 0.7486], ["Sr", 0.0118, 0.0109, 0.9322], ["O", 0.8783, 0.3724, 0.9841], ["O", 0.1746, 0.6098, 0.6018], ["Sr", 0.4752, 0.2383, 0.528], ["Sr", 0.4243, 0.3946, 0.9162], ["Sr", 0.1819, 0.7057, 0.6593], ["O", 0.6172, 0.8525, 0.5822], ["O", 0.5442, 0.2299, 0.9543], ["Sr", 0.8075, 0.9976, 0.76], ["Sr", 0.5645, 0.3277, 0.4267], ["Sr", 0.4943, 0.0132, 0.9476], ["O", 0.3022, 0.3406, 0.5496], ["O", 0.5558, 0.5342, 0.4063], ["Sr", 0.6845, 0.4738, 0.6766], ["Sr", 0.7231, 0.9871, 0.8887], ["Sr", 0.0523, 0.4535, 0.6294], ["Sr", 0.5682, 0.7233, 0.632], ["O", 0.77, 0.3268, 0.407], ["O", 0.4802, 0.9597, 0.4187], ["Sr", 0.3283, 0.9702, 0.6512], ["O", 0.2246, 0.0086, 0.9555], ["Sr", 0.6103, 0.0551, 0.466], ["O", 0.9933, 0.5192, 0.8897], ["O", 0.1196, 0.5565, 0.4894], ["Sr", 0.0953, 0.9179, 0.8049], ["O", 0.5277, 0.7595, 0.9532], ["O", 0.2646, 0.074, 0.7018], ["O", 0.5716, 0.2863, 0.6874], ["O", 0.0521, 0.7488, 0.9522], ["O", 0.0647, 0.8804, 0.66], ["Sr", 0.7915, 0.5522, 0.4155], ["Sr", 0.7652, 0.7773, 0.8237], ["Sr", 0.5769, 0.32, 0.7465], ["O", 0.3792, 0.3761, 0.982], ["Sr", 0.5113, 0.7401, 0.8844], ["Sr", 0.015, 0.0123, 0.5017], ["O", 0.9866, 0.7994, 0.5412], ["Sr", 0.4694, 0.7117, 0.7193], ["Sr", 0.5115, 0.2877, 0.6298], ["O", 0.8893, 0.8935, 0.9807], ["O", 0.6355, 0.2512, 0.5717], ["Sr", 0.2853, 0.0147, 0.8762], ["Sr", 0.3572, 0.8854, 0.4762], ["Sr", 0.0047, 0.5363, 0.9498], ["Sr", 0.8369, 0.8795, 0.4339], ["O", 0.7674, 0.4219, 0.7336], ["Sr", 0.7187, 0.5926, 0.7625], ["O", 0.1563, 0.9224, 0.4665], ["O", 0.824, 0.0088, 0.6973], ["O", 0.6713, 0.6934, 0.6871], ["Sr", 0.9199, 0.6181, 0.5071], ["O", 0.8721, 0.7868, 0.7578], ["Sr", 0.5435, 0.9962, 0.8182]]}, "structure_after_r2scan": {"lattice_angstrom": [[11.336, 0.0, 0.0], [0.0, 11.336, 0.0], [0.0, 0.0, 38.75]], "sites_fractional": [["Ga", 0.9722, 0.9871, 0.3635], ["Ga", 0.2634, 0.2701, 0.3698], ["Ga", 0.0262, 0.5078, 0.3671], ["Ga", 0.2272, 0.7289, 0.3681], ["Ga", 0.5171, 0.0254, 0.3747], ["Ga", 0.7271, 0.2386, 0.3679], ["Ga", 0.4761, 0.4792, 0.3666], ["Ga", 0.7602, 0.7725, 0.3597], ["As", 0.13, 0.3731, 0.329], ["As", 0.3729, 0.123, 0.3344], ["As", 0.1258, 0.8759, 0.3308], ["As", 0.3729, 0.6265, 0.3302], ["As", 0.6164, 0.3715, 0.3293], ["As", 0.8681, 0.1329, 0.3298], ["As", 0.6144, 0.8874, 0.3293], ["As", 0.8737, 0.6149, 0.3308], ["Ga", 0.0002, 0.2513, 0.293], ["Ga", 0.2516, 0.9992, 0.2943], ["Ga", 0.9985, 0.7479, 0.2942], ["Ga", 0.2498, 0.4996, 0.2924], ["Ga", 0.4952, 0.2452, 0.2936], ["Ga", 0.7491, 0.0031, 0.2926], ["Ga", 0.4993, 0.7515, 0.2929], ["Ga", 0.7471, 0.4954, 0.2933], ["As", 0.125, 0.125, 0.256], ["As", 0.375, 0.375, 0.256], ["As", 0.125, 0.625, 0.256], ["As", 0.375, 0.875, 0.256], ["As", 0.625, 0.125, 0.256], ["As", 0.875, 0.375, 0.256], ["As", 0.625, 0.625, 0.256], ["As", 0.875, 0.875, 0.256], ["Ga", 0.0, 0.0, 0.2194], ["Ga", 0.25, 0.25, 0.2194], ["Ga", 0.0, 0.5, 0.2194], ["Ga", 0.25, 0.75, 0.2194], ["Ga", 0.5, 0.0, 0.2194], ["Ga", 0.75, 0.25, 0.2194], ["Ga", 0.5, 0.5, 0.2194], ["Ga", 0.75, 0.75, 0.2194], ["As", 0.125, 0.375, 0.1828], ["As", 0.375, 0.125, 0.1828], ["As", 0.125, 0.875, 0.1828], ["As", 0.375, 0.625, 0.1828], ["As", 0.625, 0.375, 0.1828], ["As", 0.875, 0.125, 0.1828], ["As", 0.625, 0.875, 0.1828], ["As", 0.875, 0.625, 0.1828], ["Ga", 0.0, 0.25, 0.1463], ["Ga", 0.25, 0.0, 0.1463], ["Ga", 0.0, 0.75, 0.1463], ["Ga", 0.25, 0.5, 0.1463], ["Ga", 0.5, 0.25, 0.1463], ["Ga", 0.75, 0.0, 0.1463], ["Ga", 0.5, 0.75, 0.1463], ["Ga", 0.75, 0.5, 0.1463], ["As", 0.125, 0.125, 0.1097], ["As", 0.375, 0.375, 0.1097], ["As", 0.125, 0.625, 0.1097], ["As", 0.375, 0.875, 0.1097], ["As", 0.625, 0.125, 0.1097], ["As", 0.875, 0.375, 0.1097], ["As", 0.625, 0.625, 0.1097], ["As", 0.875, 0.875, 0.1097], ["Ga", 0.9981, 0.0015, 0.0734], ["Ga", 0.2522, 0.2484, 0.0723], ["Ga", 0.0019, 0.5011, 0.0719], ["Ga", 0.2524, 0.7465, 0.0728], ["Ga", 0.5012, 0.9999, 0.072], ["Ga", 0.7481, 0.2516, 0.0726], ["Ga", 0.5016, 0.5001, 0.0726], ["Ga", 0.7549, 0.7461, 0.0725], ["As", 0.1301, 0.376, 0.0352], ["As", 0.3796, 0.128, 0.0339], ["As", 0.1237, 0.8746, 0.0379], ["As", 0.3798, 0.6248, 0.0351], ["As", 0.6314, 0.3829, 0.0347], ["As", 0.8721, 0.1246, 0.0362], ["As", 0.6323, 0.8728, 0.0361], ["As", 0.8847, 0.6309, 0.0332], ["Ga", 0.985, 0.2628, 0.0012], ["Ga", 0.26, 0.9768, 0.0013], ["Ga", 0.997, 0.7803, 0.9956], ["Ga", 0.2748, 0.4855, 0.9978], ["Ga", 0.4972, 0.2751, 0.9975], ["Ga", 0.7694, 0.9826, 0.9988], ["Ga", 0.4925, 0.7662, 0.9994], ["Ga", 0.7738, 0.4888, 0.9969], ["Sr", 0.2361, 0.217, 0.961], ["O", 0.5666, 0.0635, 0.7553], ["O", 0.218, 0.5312, 0.9563], ["O", 0.1882, 0.2295, 0.41], ["Sr", 0.7282, 0.417, 0.5842], ["Sr", 0.7866, 0.228, 0.5156], ["O", 0.5021, 0.0544, 0.6382], ["O", 0.7905, 0.5579, 0.822], ["Sr", 0.0697, 0.3501, 0.5287], ["O", 0.7525, 0.9851, 0.8256], ["Sr", 0.2179, 0.1901, 0.5917], ["O", 0.2804, 0.6877, 0.7534], ["Sr", 0.0768, 0.7289, 0.879], ["O", 0.0337, 0.2849, 0.833], ["O", 0.8304, 0.381, 0.6377], ["O", 0.507, 0.9816, 0.8864], ["Sr", 0.6608, 0.0335, 0.5991], ["O", 0.7394, 0.7612, 0.8891], ["O", 0.7004, 0.7469, 0.403], ["O", 0.2853, 0.7768, 0.8863], ["Sr", 0.343, 0.4796, 0.5918], ["Sr", 0.7373, 0.7519, 0.9503], ["Sr", 0.9117, 0.1863, 0.6279], ["Sr", 0.352, 0.0581, 0.755], ["Sr", 0.0377, 0.0341, 0.7006], ["Sr", 0.0614, 0.3013, 0.8919], ["Sr", 0.0651, 0.6575, 0.7516], ["O", 0.0831, 0.4468, 0.7631], ["O", 0.6032, 0.2422, 0.4806], ["O", 0.5392, 0.5213, 0.8887], ["O", 0.9973, 0.0311, 0.408], ["O", 0.7068, 0.0139, 0.956], ["O", 0.5402, 0.7794, 0.821], ["O", 0.2971, 0.3287, 0.6324], ["O", 0.7696, 0.5469, 0.9531], ["Sr", 0.1875, 0.4369, 0.433], ["O", 0.2631, 0.2333, 0.9026], ["O", 0.0348, 0.2797, 0.5878], ["Sr", 0.989, 0.4951, 0.8229], ["O", 0.7915, 0.9824, 0.4887], ["Sr", 0.2065, 0.008, 0.4142], ["O", 0.8876, 0.8565, 0.3727], ["O", 0.0568, 0.9558, 0.8686], ["O", 0.5528, 0.492, 0.6152], ["O", 0.868, 0.0114, 0.5831], ["Sr", 0.9606, 0.2333, 0.4267], ["Sr", 0.9521, 0.3973, 0.7121], ["O", 0.3764, 0.8742, 0.9901], ["O", 0.9872, 0.2068, 0.4893], ["Sr", 0.8536, 0.7728, 0.6913], ["Sr", 0.6105, 0.0668, 0.6927], ["Sr", 0.7477, 0.5356, 0.8834], ["O", 0.3003, 0.9636, 0.8119], ["O", 0.6206, 0.1373, 0.3905], ["O", 0.8515, 0.4232, 0.5325], ["O", 0.8656, 0.1449, 0.8989], ["O", 0.9907, 0.4428, 0.4088], ["Sr", 0.7812, 0.8686, 0.5425], ["O", 0.0163, 0.5872, 0.69], ["Sr", 0.0976, 0.711, 0.4451], ["Sr", 0.265, 0.2606, 0.6906], ["O", 0.3692, 0.3788, 0.3889], ["Sr", 0.411, 0.8971, 0.5608], ["O", 0.4559, 0.0136, 0.5089], ["O", 0.2304, 0.9728, 0.5915], ["O", 0.2818, 0.7847, 0.4096], ["Sr", 0.9196, 0.1098, 0.8402], ["O", 0.0981, 0.6982, 0.818], ["Sr", 0.0359, 0.8868, 0.5974], ["Sr", 0.3281, 0.7489, 0.813], ["Sr", 0.4956, 0.7422, 0.3991], ["O", 0.8909, 0.6847, 0.4517], ["Sr", 0.1155, 0.2429, 0.7793], ["O", 0.0023, 0.06, 0.7706], ["O", 0.0275, 0.2075, 0.9586], ["O", 0.0504, 0.241, 0.6769], ["Sr", 0.311, 0.4779, 0.7669], ["Sr", 0.1647, 0.6684, 0.541], ["O", 0.1363, 0.6099, 0.3865], ["Sr", 0.7643, 0.2245, 0.9468], ["Sr", 0.2723, 0.7409, 0.9472], ["O", 0.321, 0.2689, 0.7549], ["O", 0.3383, 0.7524, 0.5248], ["O", 0.3803, 0.7501, 0.6609], ["O", 0.5048, 0.5131, 0.7465], ["Sr", 0.0095, 0.0051, 0.9325], ["O", 0.8766, 0.3689, 0.9844], ["O", 0.1623, 0.5941, 0.6012], ["Sr", 0.4687, 0.2208, 0.5278], ["Sr", 0.4256, 0.3844, 0.9166], ["Sr", 0.1709, 0.6901, 0.6591], ["O", 0.6114, 0.8414, 0.5807], ["O", 0.5432, 0.2245, 0.9546], ["Sr", 0.7982, 0.9828, 0.7597], ["Sr", 0.5611, 0.3214, 0.4264], ["Sr", 0.4922, 0.008, 0.9477], ["O", 0.2957, 0.3235, 0.5494], ["O", 0.5536, 0.5313, 0.4053], ["Sr", 0.6735, 0.4581, 0.6763], ["Sr", 0.7203, 0.9781, 0.8889], ["Sr", 0.0452, 0.4358, 0.6298], ["Sr", 0.56, 0.7052, 0.6295], ["O", 0.7664, 0.321, 0.4066], ["O", 0.4704, 0.9583, 0.4158], ["Sr", 0.3178, 0.9517, 0.6503], ["O", 0.222, 0.0061, 0.9555], ["Sr", 0.6007, 0.042, 0.4645], ["O", 0.9903, 0.5107, 0.8895], ["O", 0.112, 0.5434, 0.4883], ["Sr", 0.0904, 0.91, 0.8065], ["O", 0.5258, 0.7537, 0.9533], ["O", 0.2572, 0.0552, 0.7011], ["O", 0.5558, 0.2727, 0.6869], ["O", 0.0499, 0.7419, 0.9521], ["O", 0.0564, 0.8667, 0.6594], ["Sr", 0.787, 0.5475, 0.4138], ["Sr", 0.7569, 0.7655, 0.8238], ["Sr", 0.5659, 0.3053, 0.7462], ["O", 0.3779, 0.3719, 0.982], ["Sr", 0.507, 0.732, 0.885], ["Sr", 0.0111, 0.0002, 0.5038], ["O", 0.9766, 0.7821, 0.5393], ["Sr", 0.461, 0.6961, 0.7167], ["Sr", 0.5021, 0.2714, 0.6288], ["O", 0.8877, 0.8889, 0.9804], ["O", 0.6303, 0.2276, 0.5711], ["Sr", 0.2819, 0.0048, 0.8769], ["Sr", 0.3476, 0.8663, 0.4763], ["Sr", 0.0024, 0.5286, 0.95], ["Sr", 0.8406, 0.8748, 0.4338], ["O", 0.757, 0.407, 0.7329], ["Sr", 0.7086, 0.5756, 0.7634], ["O", 0.1467, 0.9091, 0.4665], ["O", 0.8125, 0.9938, 0.6964], ["O", 0.6599, 0.6781, 0.6845], ["Sr", 0.9106, 0.6011, 0.5061], ["O", 0.855, 0.7693, 0.7568], ["Sr", 0.5366, 0.9868, 0.819]]}, "definitions": "The barrier for holes is the channel's valence edge less the insulator's, and that for electrons is the insulator's conduction edge less the channel's. By our own rule, the glass's valence edge passes over one filled level for every 20 anions, which in oxides usually puts it 0.2 to 0.7 eV under the highest, and with nitrogen can put it further. Its conduction edge passes over up to as many empty levels that are spread over fewer than ten atoms.", "run_times": ["r²SCAN and HSE06 on the channel's crystal in our DFT code (8 atoms): 46 s on 16 vCPUs (Intel Xeon).", "melt, quench and vibrations of the glass with PET-MAD, 6 runs (100 atoms): 852 to 1,405 s each on 4 vCPUs (AMD EPYC, Intel Xeon).", "r²SCAN relaxation of the glass in our DFT code, 6 runs (100 atoms): 129 to 1,080 s each on 16 vCPUs (AMD EPYC, Intel Xeon).", "levels of the glass in our DFT code, once with HSE06 and twice with dielectric-dependent PBE0, 6 runs (100 atoms): 289 to 394 s each on 16 vCPUs (AMD EPYC, Intel Xeon).", "melt and quench of the insulator on the channel with PET-MAD, 10 runs (226 atoms): 656 to 1,716 s each on 16 vCPUs (AMD EPYC, Intel Xeon).", "r²SCAN relaxation of the stack in our DFT code, 10 runs (226 atoms): 315 to 795 s each on 16 vCPUs (Intel Xeon)."]}